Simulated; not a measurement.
{"formula": "Ca5Ge2Te2", "space_group": "Cmce", "property": "spin–orbit splittings at the band edges", "method": {"name": "r²SCAN with spin–orbit coupling", "program": "dft", "known_error": "In our tests on 11 semiconductors with no atom heavier than tellurium, r²SCAN's split-off energies were typically 5% under the measured ones (in Carrier and Wei, arXiv:cond-mat/0403409), while its gaps are usually too narrow, and its spin splittings have had only one test against measurement (Sakano et al., arXiv:1205.3005)."}, "notes": ["The bands, and so the gap, were made self-consistent with spin–orbit coupling, with no atom moved.", "The crystal has an inversion, which with time reversal keeps every level twofold, so no band's spins are split.", "Coordinates of k are in the reciprocal axes of the conventional cell.", "The remaining notes are on the crystal's structure and ground state.", "The gap in r²SCAN+rVV10 is typically 20 to 30% too narrow, by our tests."], "structure": {"cell": {"a": 15.797, "b": 7.944, "c": 7.959}, "sites": [["Ca", "4a", 0, 0, 0], ["Ca", "16g", 0.1287, 0.1691, 0.3319], ["Ge", "8f", 0, 0.1194, 0.6189], ["Te", "8d", 0.2056, 0, 0]], "relaxed_in": "r²SCAN+rVV10", "starting_structure": "a guess, made by putting other elements into another crystal's structure, and relaxing or resizing it with learned potentials"}, "values": {"r²SCAN_gap_without_the_coupling_eV": 1.28, "r²SCAN_gap_with_the_coupling_eV": 1.27, "valence_top_at": "near k = (0.08, 0.08, 0.17)", "conduction_bottom_at": "zone-boundary point k = (0, 0, 0.5)", "valence_spin_splitting_meV": 0, "valence_spin_splitting_coefficient_α_eV_Å": 0, "conduction_spin_splitting_meV": 0, "conduction_spin_splitting_coefficient_α_eV_Å": 0}, "ground_state": {"method": "r²SCAN+rVV10", "program": "dft", "energy_above_hull_meV_per_atom": 0, "magnetic_order": "none"}, "notes_on_the_results": {"notes": ["Without the coupling, neither edge is a threefold level that lies clear of the other bands, so no split-off energy is given."]}, "run_times": {"this_property": ["r²SCAN single point, 2 runs (18 atoms): 22 s (3×3×3 k-mesh) and 33 s (90 k-points) on 4 vCPUs (Intel Xeon).", "r²SCAN single point with band energies, 3 runs (18 atoms, 3×3×3 k-mesh): from 23 s (bands at 53 k-points) to 32 s (bands at 72 k-points) on 16 vCPUs (Intel Xeon), summing to 85 s.", "r²SCAN+SOC single point with band energies (18 atoms, 3×3×3 k-mesh, with a search for the band edges over many further k-points): 26 s on 16 vCPUs (Intel Xeon).", "Together these used 33 vCPU-minutes."]}}